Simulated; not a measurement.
{"formula": "BaFe(AsO4)2", "space_group": "C2/m", "property": "electric field gradients and quadrupole couplings", "method": {"name": "r²SCAN+U (U = 2.5 eV on Fe)", "program": "dft", "known_error": "In our tests on 74 crystals, none a known magnet or with a U, 83 quadrupole couplings lay typically 10% from the measured ones, but small ones can be far off, and in four salts with nearly degenerate d orbitals Fe's Mössbauer splittings were mostly 1.6 to 3 times too large."}, "notes": ["The gradients are for atoms at rest. Vzz is the tensor's principal value of largest size. A coupling is the size of eQVzz/h, for the isotope's tabulated quadrupole moment Q (Stone, IAEA, INDC(NDS)-0833, 2021). A site's number counts its element's sites in the structure's order.", "The gradients are those of the magnetic state, whose order, uneven filling of the orbitals or slight distortion can give a site a gradient or an asymmetry that the structure's symmetry forbids. Where it makes a site's atoms differ, the largest is given. An NQR line leaves out the hyperfine field of that order, which would split it.", "The remaining notes are on the crystal's structure and ground state.", "In our tests on oxides, the gap in r²SCAN with a U missed measured ones by 0.5 eV on average, and was about as often too wide as too narrow.", "r²SCAN+U can choose the wrong magnetic order, or give one to a crystal that really has none."], "caution": "Some of these results are doubtful; see the notes after them.", "structure": {"cell": {"a": 7.966, "b": 5.458, "c": 7.868, "beta": 96.43}, "sites": [["Ba", "2a", 0, 0, 0], ["Fe", "2c", 0, 0, 0.5], ["As", "4i", 0.3781, 0, 0.7026], ["O", "4i", 0.2302, 0, 0.5268], ["O", "4i", 0.3148, 0, 0.8967], ["O", "8j", 0.0009, 0.247, 0.3134]], "relaxed_in": "r²SCAN+U (U = 2.5 eV on Fe)", "starting_structure": "a calculated one, made by putting other elements into a structure from the Materials Project or the Crystallography Open Database and relaxing it with the learned potential PET-OMat"}, "values": {"sites": {"Ba": {"Vzz_1e21_V_per_m2": -15.8, "asymmetry": 0.21, "isotope": "137Ba", "quadrupole_coupling_size_MHz": 90.0, "highest_NQR_line_MHz": 45.3}, "Fe": {"Vzz_1e21_V_per_m2": 1.4, "asymmetry": 0.11}, "As": {"Vzz_1e21_V_per_m2": -5.88, "asymmetry": 0.95, "Vzz_axis": "towards a neighbouring O", "isotope": "75As", "quadrupole_coupling_size_MHz": 44.2, "highest_NQR_line_MHz": 25.2}, "O1": {"Vzz_1e21_V_per_m2": 13.7, "asymmetry": 0.8, "isotope": "17O", "quadrupole_coupling_size_MHz": 8.47, "highest_NQR_line_MHz": 2.31}, "O2": {"Vzz_1e21_V_per_m2": 13.5, "asymmetry": 0.0, "isotope": "17O", "quadrupole_coupling_size_MHz": 8.37, "highest_NQR_line_MHz": 2.51}, "O3": {"Vzz_1e21_V_per_m2": 12.8, "asymmetry": 0.46, "isotope": "17O", "quadrupole_coupling_size_MHz": 7.93, "highest_NQR_line_MHz": 2.29}}}, "ground_state": {"method": "r²SCAN+U", "program": "dft", "energy_above_hull_meV_per_atom": 65, "magnetic_order": "antiferromagnetic"}, "notes_on_the_results": {"notes": ["By Löwdin's projections, As's p orbital along the axis of Vzz holds 0.66 electrons, and the two across it 0.66 each on average. These counts move charge from anions to cations, so they compare only between sites with like neighbours, and to about 0.03 electron. In our tests an imbalance of under 0.2 electron followed the gradient poorly.", "Where the asymmetry is near 1, Vzz's sign and axis say little.", "The remaining notes are on the crystal's structure and ground state.", "The electrons with a U may settle in several states, and this is the lowest that a search found in this cell."]}, "run_times": {"this_property": ["r²SCAN+U single point with electric field gradients (24 atoms, 120 k-points, spin-polarised): 34 s on 16 vCPUs (AMD EPYC).", "r²SCAN+U single point (24 atoms, 120 k-points, spin-polarised): 37 s on 16 vCPUs (AMD EPYC).", "Together these used 19 vCPU-minutes."]}}